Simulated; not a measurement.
{"material": "amorphous Sc₀.₈Si₀.₂O₁.₁₆N₀.₂₉ on GaN", "family": "amorphous insulators on GaN and silicon carbide", "design": {"channel": "GaN", "host": "Sc", "guest": "Si", "share": 0.2, "nitrogen": 0.2}, "what": "one cell of amorphous Sc₀.₈Si₀.₂O₁.₁₆N₀.₂₉", "formula": "Sc36N14O51Si9", "method": "Quenched from the melt with the learned potential PET-MAD, which also gave the vibrations, and relaxed with its cell in r²SCAN (our DFT code). The gap with vibrations is from one snapshot, so its difference from the gap at rest is noisy. A gap is at Γ. It passes over one filled level for every 20 anions, and up to as many empty ones that are spread over fewer than ten atoms. Our DFT code is version 0.2.0, and VASP is version 6.6.1, in our patched build r10. PET-MAD gives forces in two ways, as the gradient of its energy and by a quicker direct prediction, which needn't agree with it. This cell was quenched with the gradient, and the glasses in the method's own check against measurements with the direct forces. The optical permittivity is from r²SCAN in VASP.", "check_against_measurements": {"summary": "Barriers for holes were compared with 18 photoemission values from three groups, mostly of simple oxides on GaN. A change of insulator within one group's values was 0.63 eV off, against 1.03 eV for predicting no change, but among the metal oxides alone it was hardly better than predicting no change. Barriers for electrons failed the same check (1.6 eV off, no better than no change), and oxynitrides, the interface's own dipole and the other properties are unchecked.", "properties": {"barrier for holes": {"bar": "missed, with an error in a change of 0.63 eV, where 0.5 was allowed and predicting no change gives 1.03", "least_change_taken_as_resolved": "0.65 eV"}}, "failed": {"barrier for electrons": "an error in a change of 1.63 eV, against a bar of 0.50 and 1.60 for predicting no change"}}, "known_limit": "Against 12 measured cases on GaN and SiC, ten of this method's conduction edges were within about 0.8 eV, as often high as low. MgO's was about 3 eV too low, and that of an oxide of Al and Ti 1.5 eV too high. So a change in the barrier for electrons between insulators was no better than predicting none.", "caveats": ["By our own rule, a cell is partly crystallised if its cations' strongest Bragg peak is over half a perfect crystal's. Glassy ones have 0.15 to 0.4 of it, and some lie between.", "The hybrid's gaps of these glasses can miss those of real films by about 2 eV either way. Silica's is 9.9 eV against a measured 8.9 (Afanas'ev and Stesmans, 2000), and MgO's barriers on GaN are 2.3 eV for holes and 0.1 for electrons, against a measured 1.2 and 2.8 (Supardan and colleagues, 2019)."], "quench_ps": 14.1, "partly_crystallised": false, "density_g_cm3": 3.435, "optical_permittivity_zz": 4.23, "gap_ev": {"r2scan": 3.385, "hse06": 4.327, "dielectric_dependent_pbe0": 4.959, "dielectric_dependent_pbe0_with_vibrations": 4.747}, "cations": {"Sc": {"anions_around": 5.667, "median_bond_angstrom": 2.123}, "Si": {"anions_around": 4.0, "median_bond_angstrom": 1.671}}, "largest_force_left_ev_angstrom": 0.052, "structure_from_learned_potential": {"lattice_angstrom": [[11.147, 0.0, 0.0], [0.0, 11.147, 0.0], [0.0, 0.0, 11.147]], "sites_fractional": [["O", 0.4476, 0.2558, 0.6328], ["O", 0.7876, 0.7384, 0.1467], ["O", 0.679, 0.2612, 0.0352], ["Si", 0.1065, 0.2993, 0.3846], ["O", 0.2362, 0.0635, 0.1531], ["Sc", 0.7827, 0.3164, 0.4235], ["O", 0.9784, 0.3253, 0.7358], ["N", 0.9666, 0.6619, 0.9765], ["O", 0.5244, 0.1579, 0.1925], ["Sc", 0.1499, 0.7398, 0.3446], ["N", 0.8453, 0.6366, 0.7583], ["Sc", 0.9361, 0.8217, 0.0641], ["O", 0.9649, 0.5307, 0.1753], ["O", 0.4264, 0.3811, 0.1885], ["Sc", 0.4823, 0.2242, 0.4554], ["O", 0.5863, 0.8588, 0.2173], ["Sc", 0.3022, 0.363, 0.6024], ["Sc", 0.8179, 0.5698, 0.0709], ["Sc", 0.9281, 0.5436, 0.3505], ["Sc", 0.5374, 0.5532, 0.9771], ["Sc", 0.0768, 0.8902, 0.6033], ["O", 0.6476, 0.4943, 0.101], ["O", 0.1396, 0.4405, 0.0321], ["Sc", 0.8456, 0.6935, 0.571], ["O", 0.3777, 0.1716, 0.9987], ["O", 0.5102, 0.562, 0.6191], ["O", 0.3898, 0.4085, 0.4468], ["O", 0.9723, 0.3446, 0.335], ["O", 0.0922, 0.1536, 0.3881], ["O", 0.0746, 0.5607, 0.7737], ["O", 0.0821, 0.7678, 0.1749], ["Sc", 0.0256, 0.3622, 0.1436], ["O", 0.1926, 0.3266, 0.2653], ["O", 0.3041, 0.6425, 0.2557], ["N", 0.7059, 0.3863, 0.5907], ["N", 0.4676, 0.9342, 0.6628], ["Sc", 0.2043, 0.0218, 0.3232], ["Sc", 0.9028, 0.9879, 0.8169], ["Sc", 0.6119, 0.3375, 0.1965], ["Si", 0.3634, 0.7482, 0.9293], ["Si", 0.4233, 0.5481, 0.7375], ["O", 0.6763, 0.6591, 0.9303], ["O", 0.7066, 0.0161, 0.0943], ["O", 0.0396, 0.7928, 0.7763], ["O", 0.019, 0.9887, 0.9871], ["Sc", 0.4403, 0.9531, 0.476], ["O", 0.6884, 0.6646, 0.5055], ["Sc", 0.5696, 0.1125, 0.0111], ["Si", 0.7515, 0.7378, 0.83], ["O", 0.7508, 0.3534, 0.8318], ["N", 0.4157, 0.6888, 0.7948], ["N", 0.3143, 0.888, 0.8939], ["O", 0.2459, 0.8779, 0.661], ["Sc", 0.9173, 0.1178, 0.323], ["Sc", 0.6593, 0.0441, 0.2615], ["N", 0.0651, 0.9139, 0.4046], ["Sc", 0.2368, 0.0441, 0.9706], ["Sc", 0.3101, 0.47, 0.3007], ["Sc", 0.2142, 0.705, 0.7422], ["O", 0.3002, 0.8716, 0.3486], ["N", 0.8956, 0.7221, 0.3838], ["O", 0.2365, 0.6722, 0.9441], ["Sc", 0.6549, 0.8472, 0.0465], ["Sc", 0.4271, 0.7752, 0.2677], ["O", 0.9263, 0.5238, 0.5457], ["Sc", 0.5403, 0.7438, 0.6103], ["O", 0.764, 0.0431, 0.7158], ["N", 0.516, 0.7945, 0.4299], ["O", 0.2872, 0.5371, 0.6666], ["Sc", 0.7643, 0.0345, 0.5368], ["Sc", 0.7073, 0.767, 0.3317], ["O", 0.5624, 0.1648, 0.8283], ["O", 0.8724, 0.1597, 0.9311], ["Sc", 0.1035, 0.375, 0.8634], ["O", 0.6716, 0.7978, 0.7217], ["O", 0.9789, 0.1718, 0.1505], ["O", 0.0301, 0.0425, 0.6941], ["Sc", 0.1199, 0.6197, 0.0741], ["Sc", 0.3847, 0.2347, 0.8278], ["Si", 0.9215, 0.8682, 0.4093], ["Sc", 0.607, 0.9798, 0.7752], ["Sc", 0.6099, 0.4943, 0.4792], ["Sc", 0.6017, 0.322, 0.7301], ["O", 0.2963, 0.0832, 0.7845], ["O", 0.7565, 0.4866, 0.3453], ["N", 0.8097, 0.8551, 0.9089], ["Si", 0.7945, 0.2884, 0.9534], ["Sc", 0.8468, 0.4425, 0.6967], ["O", 0.5983, 0.3317, 0.3786], ["N", 0.4765, 0.437, 0.8288], ["Sc", 0.1046, 0.5339, 0.5611], ["N", 0.8071, 0.9529, 0.3507], ["N", 0.8735, 0.1708, 0.501], ["O", 0.5518, 0.9461, 0.938], ["O", 0.3525, 0.1158, 0.3873], ["Sc", 0.0186, 0.202, 0.6113], ["Si", 0.9942, 0.1303, 0.014], ["O", 0.5917, 0.0703, 0.4569], ["O", 0.2402, 0.324, 0.7728], ["O", 0.1234, 0.7109, 0.5663], ["Si", 0.341, 0.9463, 0.751], ["O", 0.1067, 0.2019, 0.9565], ["O", 0.761, 0.2012, 0.2777], ["Sc", 0.3519, 0.2105, 0.1769], ["Si", 0.9806, 0.665, 0.8259], ["O", 0.1223, 0.5552, 0.3808], ["O", 0.8887, 0.3807, 0.0153], ["O", 0.4558, 0.7159, 0.0405], ["O", 0.886, 0.8767, 0.5624], ["N", 0.1391, 0.3398, 0.5251]]}, "structure_after_r2scan": {"lattice_angstrom": [[11.38, 0.191, 0.077], [0.191, 11.147, -0.006], [0.077, -0.006, 10.991]], "sites_fractional": [["O", 0.4543, 0.2579, 0.6297], ["O", 0.7877, 0.7384, 0.1501], ["O", 0.676, 0.262, 0.0346], ["Si", 0.1065, 0.299, 0.3869], ["O", 0.2397, 0.0662, 0.1564], ["Sc", 0.7847, 0.3177, 0.4159], ["O", 0.9783, 0.3228, 0.736], ["N", 0.9636, 0.6579, 0.9746], ["O", 0.5267, 0.1634, 0.1984], ["Sc", 0.1578, 0.737, 0.346], ["N", 0.8453, 0.6348, 0.7595], ["Sc", 0.9338, 0.8181, 0.0666], ["O", 0.9638, 0.5285, 0.1731], ["O", 0.4189, 0.3811, 0.1837], ["Sc", 0.484, 0.2317, 0.4475], ["O", 0.5876, 0.8629, 0.2186], ["Sc", 0.3002, 0.3577, 0.6022], ["Sc", 0.8148, 0.568, 0.0757], ["Sc", 0.9316, 0.5459, 0.3511], ["Sc", 0.5377, 0.5596, 0.9709], ["Sc", 0.0768, 0.888, 0.6041], ["O", 0.6435, 0.4984, 0.0994], ["O", 0.1341, 0.4318, 0.0286], ["Sc", 0.8422, 0.6976, 0.5729], ["O", 0.381, 0.1719, 0.001], ["O", 0.5061, 0.5639, 0.6093], ["O", 0.3759, 0.392, 0.4397], ["O", 0.9739, 0.3448, 0.3379], ["O", 0.0916, 0.1538, 0.4001], ["O", 0.0754, 0.5575, 0.7681], ["O", 0.081, 0.7572, 0.1756], ["Sc", 0.0222, 0.3581, 0.1438], ["O", 0.1897, 0.3218, 0.2644], ["O", 0.3139, 0.6448, 0.2751], ["N", 0.7119, 0.3916, 0.5892], ["N", 0.4642, 0.9313, 0.6638], ["Sc", 0.2073, 0.0236, 0.3276], ["Sc", 0.8969, 0.9872, 0.8177], ["Sc", 0.5989, 0.3446, 0.1907], ["Si", 0.3559, 0.7459, 0.9303], ["Si", 0.4235, 0.5467, 0.732], ["O", 0.6746, 0.6654, 0.9328], ["O", 0.7078, 0.0178, 0.0924], ["O", 0.0363, 0.7869, 0.7701], ["O", 0.0066, 0.9815, 0.9908], ["Sc", 0.4454, 0.9599, 0.4742], ["O", 0.689, 0.6726, 0.5061], ["Sc", 0.5709, 0.1148, 0.013], ["Si", 0.7515, 0.7384, 0.8308], ["O", 0.7506, 0.3543, 0.8317], ["N", 0.4128, 0.6863, 0.7938], ["N", 0.3165, 0.8899, 0.8995], ["O", 0.2425, 0.8773, 0.6675], ["Sc", 0.923, 0.1117, 0.3257], ["Sc", 0.6657, 0.0505, 0.2635], ["N", 0.0623, 0.9155, 0.4006], ["Sc", 0.2453, 0.0507, 0.9729], ["Sc", 0.301, 0.4692, 0.3006], ["Sc", 0.2135, 0.7004, 0.7388], ["O", 0.3043, 0.8756, 0.3529], ["N", 0.8948, 0.7236, 0.3861], ["O", 0.2312, 0.6729, 0.94], ["Sc", 0.659, 0.8515, 0.0477], ["Sc", 0.4306, 0.7767, 0.2704], ["O", 0.9295, 0.5292, 0.547], ["Sc", 0.5383, 0.7457, 0.613], ["O", 0.7588, 0.0411, 0.7178], ["N", 0.5182, 0.7983, 0.4309], ["O", 0.2903, 0.5336, 0.6654], ["Sc", 0.7644, 0.037, 0.5372], ["Sc", 0.7094, 0.7719, 0.3321], ["O", 0.5651, 0.1654, 0.828], ["O", 0.8718, 0.1611, 0.9323], ["Sc", 0.1035, 0.3663, 0.8595], ["O", 0.6714, 0.7979, 0.7219], ["O", 0.981, 0.1691, 0.1521], ["O", 0.026, 0.0402, 0.695], ["Sc", 0.1125, 0.6127, 0.0678], ["Sc", 0.3916, 0.2323, 0.8253], ["Si", 0.9233, 0.8676, 0.4095], ["Sc", 0.6026, 0.9806, 0.7742], ["Sc", 0.6237, 0.5044, 0.4768], ["Sc", 0.606, 0.3232, 0.7277], ["O", 0.3008, 0.0844, 0.7839], ["O", 0.7642, 0.4938, 0.3441], ["N", 0.8098, 0.8529, 0.9088], ["Si", 0.7921, 0.2894, 0.9559], ["Sc", 0.8483, 0.4419, 0.6966], ["O", 0.5994, 0.3447, 0.375], ["N", 0.482, 0.438, 0.8247], ["Sc", 0.1034, 0.5338, 0.5602], ["N", 0.8098, 0.9542, 0.3514], ["N", 0.8716, 0.1715, 0.5026], ["O", 0.5523, 0.9487, 0.9405], ["O", 0.3551, 0.1198, 0.3836], ["Sc", 0.0168, 0.1974, 0.608], ["Si", 0.9916, 0.1247, 0.0134], ["O", 0.5945, 0.0729, 0.4573], ["O", 0.2465, 0.323, 0.7766], ["O", 0.1354, 0.7102, 0.5578], ["Si", 0.3388, 0.9436, 0.7532], ["O", 0.1026, 0.1908, 0.952], ["O", 0.7666, 0.1982, 0.2786], ["Sc", 0.3525, 0.2093, 0.1834], ["Si", 0.9793, 0.6616, 0.8221], ["O", 0.1235, 0.5523, 0.3739], ["O", 0.8807, 0.3795, 0.0215], ["O", 0.4437, 0.7093, 0.0434], ["O", 0.8891, 0.8777, 0.5644], ["N", 0.1375, 0.3417, 0.5284]]}, "run_times": ["r²SCAN and HSE06 on the channel's crystal in our DFT code (4 atoms): 11 s on 16 vCPUs (Intel Xeon).", "melt and quench of the insulator on the channel with PET-MAD, 10 runs (299 atoms): 839 to 1,743 s each on 16 vCPUs (AMD EPYC, Intel Xeon).", "r²SCAN relaxation of the stack in our DFT code, 10 runs (389 atoms): 345 to 870 s each on 16 vCPUs (AMD EPYC, Intel Xeon).", "melt, quench and vibrations of the glass with PET-MAD, on its energy's gradient, 6 runs (110 atoms): 2,715 to 3,529 s each on 4 vCPUs (AMD EPYC, Intel Xeon).", "r²SCAN relaxation of the glass in our DFT code, 6 runs (110 atoms): 103 to 749 s each on 16 vCPUs (AMD EPYC, Intel Xeon).", "levels of the glass in our DFT code, once with HSE06 and twice with dielectric-dependent PBE0, 6 runs (110 atoms): 242 to 1,121 s each on 16 vCPUs (AMD EPYC, Intel Xeon)."]}